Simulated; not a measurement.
{"formula": "Cu2ZrSe3", "space_group": "P2_1/m", "property": "one free layer's structure and bands, and the energy to peel it off the crystal", "method": {"name": "r²SCAN+rVV10, with HSE06 for the gap that is marked so", "program": "dft", "known_error": "In our tests its exfoliation energies lay within the wide scatter of measurements for three crystals and 35% under the one measurement for a fourth, the gaps of 11 monolayers were on average a fifth narrower than tunnelling spectra give on a substrate (which itself narrows them), and the ionisation energies of three dichalcogenides were within 0.15 eV of the usual values on a substrate, so that with the narrow gaps their affinities came out 0.4 to 0.6 eV too large, while wide-gap BN's ionisation energy was 1.5 eV too small. Those tests were all without HSE06."}, "notes": ["X lies along the layer's a, and Y along its b.", "The layer's values leave out spin–orbit coupling.", "The shortest contact between the crystal's layers is Se–Se.", "The layer was relaxed with about 14 Å of vacuum between its images, keeping its symmetry, and wasn't tested for distortions or unstable vibrations. Its cell is converged to about 0.3% by its stress, with any steps made between relaxations in fixed cells.", "The space group and the ground state are the bulk crystal's, as are the sizes of the errors in the later notes, though their warnings about the method hold for the layer too.", "The remaining notes are on the crystal's structure and ground state.", "r²SCAN+rVV10 puts Cu's and Ag's filled d levels too high, so such a compound's gap is typically 0.6 to 1.1 eV too narrow, and can close."], "caution": "Some of these results are doubtful; see the notes after them.", "structure": {"free_layer": {"layer_group_in_its_standard_setting": "p2_1/m11", "cell": {"a": 3.77, "b": 11.061, "gamma": 90.0}, "columns": ["element", "x", "y", "height_Å"], "atoms": [["Cu", 0.75, 0.9627, -0.798], ["Cu", 0.25, 0.4179, -0.041], ["Cu", 0.75, 0.5821, 0.041], ["Cu", 0.25, 0.0373, 0.798], ["Zr", 0.75, 0.2177, -0.306], ["Zr", 0.25, 0.7823, 0.306], ["Se", 0.25, 0.081, -1.724], ["Se", 0.75, 0.4132, -1.598], ["Se", 0.75, 0.7517, -1.553], ["Se", 0.25, 0.2483, 1.553], ["Se", 0.25, 0.5868, 1.598], ["Se", 0.75, 0.919, 1.724]], "relaxed_in": "r²SCAN+rVV10"}, "bulk_crystal": {"cell": {"a": 6.99, "b": 3.777, "c": 10.033, "beta": 101}, "sites": [["Cu", "2e", 0.0574, 0.25, 0.424], ["Cu", "2e", 0.582, 0.25, 0.0835], ["Zr", "2e", 0.2465, 0.25, 0.7058], ["Se", "2e", 0.5907, 0.25, 0.8388], ["Se", "2e", 0.7245, 0.25, 0.4955], ["Se", "2e", 0.935, 0.25, 0.1767]], "relaxed_in": "r²SCAN+rVV10", "starting_structure": "a calculated one from the Alexandria database"}}, "values": {"exfoliation_energy_meV_per_Å2": 18.4, "exfoliation_energy_meV_per_atom": 64, "layer_band_gap_eV": 0.55, "layer_gap_is_direct": null, "layer_least_direct_gap_eV": 0.56, "layer_least_direct_gap_at": "Γ", "layer_band_gap_hse06_eV": 1.1, "layer_ionisation_energy_eV": 5.06, "layer_electron_affinity_eV": 4.51, "layer_magnetic_order": "none", "layer_thickness_between_outermost_nuclei_Å": 3.45, "layer_strain_when_freed_percent": -0.2, "layer_spacing_in_the_crystal_Å": 6.21, "shortest_contact_between_layers_Å": 3.68}, "ground_state": {"method": "r²SCAN+rVV10", "program": "dft", "energy_above_hull_meV_per_atom": 45, "magnetic_order": "none"}, "notes_on_the_results": {"notes": ["The layer's gap comes out indirect, with its valence top at Y and its conduction bottom at Γ, but by under 0.1 eV, too little for the method to settle.", "In HSE06, by the DFT code, at the same positions and without spin–orbit coupling, the layer's gap is 1.10 eV, direct or nearly so. The crystal's gap in HSE06 is 1.01 eV.", "The remaining notes are on the crystal's structure and ground state.", "The crystal lies 45 meV per atom above another structure of this formula, one built by analogy with a form of Cu₂ZrTe₃, in space group C2/m."]}, "run_times": {"this_property": ["r²SCAN+rVV10 single point, 6 runs (12 atoms, 144 k-points): 8 to 14 s each on 16 vCPUs (AMD EPYC), summing to 69 s.", "r²SCAN+rVV10 single point, 2 runs (12 atoms, 24 k-points, cell with vacuum): 19 to 23 s each on 4 vCPUs (AMD EPYC).", "r²SCAN+rVV10 relaxation in a fixed cell, 4 runs (12 atoms, 24 k-points, cell with vacuum): from 11 s (5 steps) to 24 s (6 steps) on 16 vCPUs, summing to 63 s.", "r²SCAN+rVV10 single point with band energies, 2 runs (12 atoms, 24 k-points, cell with vacuum): 11 s (bands at 37 k-points) and 26 s (bands at 77 k-points) on 16 vCPUs (AMD EPYC).", "HSE06 single point with band energies (12 atoms, 18 k-points, bands at 1 k-point, cell with vacuum): 26 s on 32 vCPUs (AMD EPYC).", "HSE06 single point with band energies (12 atoms, 70 k-points, bands at 6 k-points): 45 s on 16 vCPUs (AMD EPYC).", "Together these used 74 vCPU-minutes."]}}